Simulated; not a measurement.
{"formula": "YHf2P3", "space_group": "Immm", "property": "relaxed structure and formation energy", "method": {"name": "r²SCAN", "program": "dft", "known_error": "On compounds other than oxides and halides in our tests, it missed measured formation enthalpies by 0.06 eV per atom and volumes by 1.6% on average. Its competing phases and elements may have used any of our builds. Put on one zero, their energies agreed within 0.13 meV per atom in nine of ten, but about one magnetic run in fifty ended in another state."}, "notes": ["A learned potential took the relaxation's first steps, and DFT finished it. No distortion of lower symmetry was looked for, except any that an order of spins or orbitals brings, so the crystal may be unstable against one.", "The values with spin–orbit coupling rest on a further run, with no atom moved. All the others leave it out.", "The hull is built from a list of measured and predicted phases of these elements, in the same method. Most of those were relaxed by a learned potential and then loosely by DFT, which in a few left the potential's cell as it was.", "In our tests the cohesive energies of 22 transition metals missed by 0.4 eV per atom on average, and a compound carries its elements' errors in proportion.", "The states at the Fermi level are averaged over about 0.1 eV.", "A label such as P1 counts that element's sites, in the structure's order.", "The formation energy is relative to hcp Y (ferromagnetic in r²SCAN, unlike the real metal; the moments lower that metal by about 40 meV per Y atom), hcp Hf and black P (measured enthalpies usually start from red P or else from white P, which lies higher).", "Our list of phases has no other structure of this formula, so none was compared."], "structure": {"cell": {"a": 3.783, "b": 5.367, "c": 11.371}, "sites": [["Y", "2a", 0, 0, 0], ["Hf", "4i", 0, 0, 0.3386], ["P", "2d", 0.5, 0, 0.5], ["P", "4j", 0.5, 0, 0.1769]], "relaxed_in": "r²SCAN", "before_relaxation": {"source": "a calculated one from the Alexandria database", "space_group": "Immm", "cell": {"a": 3.777, "b": 5.372, "c": 11.408}, "sites": [["Y", "2a", 0, 0, 0], ["Hf", "4i", 0, 0, 0.3382], ["P", "2d", 0.5, 0, 0.5], ["P", "4j", 0.5, 0, 0.1769]]}}, "values": {"formation_energy_eV_per_atom": -1.522, "energy_above_hull_meV_per_atom": 60, "cohesive_energy_eV_per_atom": 6.02, "band_gap_eV": 0.0, "states_at_fermi_level_per_eV_per_atom": 0.32, "unenhanced_sommerfeld_coefficient_mJ_per_K2_per_mol_of_atoms": 0.75, "density_g_per_cm3": 7.75, "volume_Å3_per_atom": 19.24, "magnetic_order": "none", "formation_energy_with_spin_orbit_eV_per_atom": -1.518, "band_gap_with_spin_orbit_eV": 0.0, "states_at_fermi_level_with_spin_orbit_per_eV_per_atom": 0.32, "dimensions_of_bonding": 3, "is_polar": false, "nearest_neighbours_Å": {"Hf–P": 2.64, "Y–P": 2.68}, "neighbours": {"Y": "6 P (2 at 2.68 and 4 at 2.76 Å) [YP₆ octahedron, angles 86 to 94°]", "Hf": "6 P (4 at 2.64 and 2 at 2.69 Å), 7 Hf (1 at 3.67, 2 at 3.78 and 4 at 3.85 Å) and 5 Y (4 at 3.76 and 1 at 3.85 Å) [HfP₆ octahedron]", "P1": "4 Hf at 2.64 Å and 2 Y at 2.68 Å", "P2": "4 Hf (2 at 2.64 and 2 at 2.69 Å) and 2 Y at 2.76 Å"}, "shortest_distances_of_other_pairs_Å": {"Y–Y": 3.78}, "lowest_mixture_of_other_formulas": [{"formula": "HfP", "space_group": "P6_3/mmc", "share_of_atoms": 0.667, "formation_energy_eV_per_atom": -1.437, "structure_is_from": "the Materials Project"}, {"formula": "YP", "space_group": "Fm-3m", "share_of_atoms": 0.333, "formation_energy_eV_per_atom": -1.872, "structure_is_from": "the Materials Project"}], "energy_above_that_mixture_meV_per_atom": 60}, "notes_on_the_results": {"notes": ["Through its 6 P, Y shares edges with 2 Y and 10 Hf, and corners with 2 Y (Y–P–Y 180°) and 4 Hf. Through its 6 P, Hf shares edges with 5 Y and 7 Hf, and corners with 2 Y and 4 Hf (Hf–P–Hf 172 to 180°).", "No lower state came from starting with parallel spins."]}, "run_times": {"relaxation_and_ground_state": ["The learned potential PET-MAD, first guess at the structure, which DFT may not use (6 atoms): 15 s on 4 vCPUs (AMD EPYC).", "r²SCAN single point, 5 runs (6 atoms): from 7 s (243 k-points, light settings) to 17 s (960 k-points) on 4 vCPUs (Intel Xeon), summing to 61 s.", "r²SCAN relaxation (6 atoms, 320 k-points, 4 steps): 29 s on 4 vCPUs (Intel Xeon).", "r²SCAN relaxation (6 atoms, 960 k-points, 4 steps): 12 s on 16 vCPUs (Intel Xeon).", "r²SCAN single point with band energies (6 atoms, 432 k-points, bands at 307 k-points): 7 s on 16 vCPUs (Intel Xeon).", "r²SCAN single point with density of states (6 atoms, 243 k-points, 1,944-point k-mesh for the density of states): 32 s on 4 vCPUs (Intel Xeon).", "r²SCAN+SOC single point with density of states (6 atoms, 243 k-points, 1,944-point k-mesh for the density of states): 30 s on 16 vCPUs (Intel Xeon).", "Together these used 22 vCPU-minutes."]}}